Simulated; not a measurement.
{"formula": "HfNbO4", "space_group": "P2_1/c", "property": "magnetic ground state among collinear orders", "method": {"name": "r²SCAN", "program": "dft", "known_error": "On oxides and halides that come out as metals without a U in our tests, it told rightly whether a magnet has a net moment or is an antiferromagnet in 25 of 44, and gave moments to 32 of 38 that have no magnetic order. Its competing phases and elements may have used one too. Put on one zero, their energies agreed within 0.13 meV per atom in nine of ten, but about one magnetic run in fifty ended in another state."}, "notes": ["The moments are spins alone, and a site's is that within a sphere whose radius is about 0.4 of its atom's shortest bond. That holds only a third to three quarters of a 4d or 5d ion's spin.", "The values with spin–orbit coupling rest on a further run, with no atom moved and the spins started along c. All the others leave it out.", "Without a U, r²SCAN can turn an insulating oxide or halide with moments into a metal.", "r²SCAN can give a metal moments that are too large, or that the real one lacks, and can choose the wrong order."], "caution": "Some of these results are doubtful; see the notes after them.", "structure": {"cell": {"a": 5.768, "b": 4.784, "c": 5.791, "beta": 112.54}, "sites": [["Hf", "2a", 0, 0, 0], ["Nb", "2d", 0.5, 0, 0.5], ["O", "4e", 0.1505, 0.1946, 0.346], ["O", "4e", 0.3512, 0.7058, 0.6484]], "relaxed_in": "r²SCAN", "starting_structure": "a calculated one from the Alexandria database"}, "values": {"magnetic_order": "antiferromagnetic", "kind_of_order_is_decided_in_this_method": true, "net_moment_μB_per_formula_unit": 0.0, "site_moments_μB": {"Nb": [0.46, -0.46]}, "with_spin_orbit": {"sizes_of_spin_moments_μB": {"Nb": 0.46}}, "without_it_on_the_same_k_points": {"sizes_of_spin_moments_μB": {"Nb": 0.46}}, "list_of_orders": [{"order": "the ground state's order (spins opposed in none of the Nb–Nb pairs at 3.76 Å, all at 5.77 Å and none at 5.79 Å)", "energy_meV_per_magnetic_atom": -6.8}, {"order": "spins opposed in half of the Nb–Nb pairs at 3.76 Å, all at 5.77 Å and none at 5.79 Å", "energy_meV_per_magnetic_atom": -3.7}, {"order": "spins opposed in half of the Nb–Nb pairs at 3.76 Å, none at 5.77 Å and all at 5.79 Å", "energy_meV_per_magnetic_atom": -2.2}, {"order": "parallel spins", "energy_meV_per_magnetic_atom": 0}, {"order": "spins opposed in all of the Nb–Nb pairs at 3.76 Å, all at 5.77 Å and none at 5.79 Å", "energy_meV_per_magnetic_atom": 1.8}]}, "ground_state": {"method": "r²SCAN", "program": "dft", "energy_above_hull_meV_per_atom": 88}, "notes_on_the_results": {"notes": ["By their coarse meshes of k-points, the list's energies can be several meV off.", "Spins are parallel out to 4.78 Å, and opposed in all of the Nb–Nb pairs at 5.77 Å and in none at 5.79 Å. The spins form alternating (100) layers, 5.3 Å apart.", "This is the lowest state found from 11 collinear starts. The list's distances and energies, per Nb, are from rougher runs with fewer k-points, on the structure relaxed from parallel spins. With the full k-points, and relaxed only where that promised a gain, this state lies 7.1 meV per Nb below parallel spins. Relaxing this order promised next to no gain, so its structure is the one to which the parallel start relaxed. The list leaves out further states, from +1.0 up."]}}